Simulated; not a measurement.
{"formula": "Zr3Al5", "space_group": "Pmmm", "property": "relaxed structure and formation energy", "method": {"name": "r²SCAN", "program": "dft", "known_error": "On alloys and other crystals with few anions or none in our tests, it missed measured formation enthalpies by 0.05 eV per atom and volumes by 1.5% on average. Its competing phases and elements may have used any of our builds. Put on one zero, their energies agreed within 0.13 meV per atom in nine of ten, but about one magnetic run in fifty ended in another state."}, "notes": ["A learned potential took the relaxation's first steps, and DFT finished it. No distortion of lower symmetry was looked for, except any that an order of spins or orbitals brings, so the crystal may be unstable against one.", "The hull is built from a list of measured and predicted phases of these elements, in the same method. Most of those were relaxed by a learned potential and then loosely by DFT, which in a few left the potential's cell as it was.", "In our tests the cohesive energies of 22 transition metals missed by 0.4 eV per atom on average, and a compound carries its elements' errors in proportion.", "The states at the Fermi level are averaged over about 0.1 eV.", "A label such as Zr1 counts that element's sites, in the structure's order.", "The formation energy is relative to ω-Zr (lower in r²SCAN than its usual form) and fcc Al."], "structure": {"cell": {"a": 4.071, "b": 4.196, "c": 8.583}, "sites": [["Zr", "1a", 0, 0, 0], ["Zr", "2s", 0.5, 0, 0.2719], ["Al", "1c", 0, 0, 0.5], ["Al", "1f", 0.5, 0.5, 0], ["Al", "1h", 0.5, 0.5, 0.5], ["Al", "2r", 0, 0.5, 0.2455]], "relaxed_in": "r²SCAN", "before_relaxation": {"source": "a guess, made by putting other elements into another crystal's structure, and relaxing or resizing it with learned potentials", "space_group": "Pmmm", "cell": {"a": 4.057, "b": 4.159, "c": 8.684}, "sites": [["Zr", "1a", 0, 0, 0], ["Zr", "2s", 0.5, 0, 0.2734], ["Al", "1c", 0, 0, 0.5], ["Al", "1f", 0.5, 0.5, 0], ["Al", "1h", 0.5, 0.5, 0.5], ["Al", "2r", 0, 0.5, 0.2456]]}}, "values": {"formation_energy_eV_per_atom": -0.515, "energy_above_hull_meV_per_atom": 76, "cohesive_energy_eV_per_atom": 4.89, "band_gap_eV": 0.0, "states_at_fermi_level_per_eV_per_atom": 0.44, "unenhanced_sommerfeld_coefficient_mJ_per_K2_per_mol_of_atoms": 1.04, "density_g_per_cm3": 4.63, "volume_Å3_per_atom": 18.33, "magnetic_order": "none", "dimensions_of_bonding": 3, "is_polar": false, "nearest_neighbours_Å": {"Zr–Al": 2.82, "Al–Al": 2.92}, "neighbours": {"Zr1": "8 Al (4 at 2.92 and 4 at 2.97 Å) and 4 Zr at 3.10 Å [cuboctahedron]", "Zr2": "10 Al at 2.82 to 3.14 Å and 2 Zr at 3.10 Å [cuboctahedron]", "Al1": "4 Zr at 2.82 Å and 8 Al (4 at 2.92 and 4 at 3.03 Å) [cuboctahedron]", "Al2": "8 Zr (4 at 2.92 and 4 at 3.14 Å) and 4 Al at 2.93 Å [cuboctahedron]", "Al3": "4 Zr at 2.87 Å and 8 Al (4 at 2.92 and 4 at 2.99 Å) [cuboctahedron]", "Al4": "6 Al (2 at 2.93, 2 at 2.99 and 2 at 3.03 Å) and 6 Zr (4 at 2.93 and 2 at 2.97 Å) [cuboctahedron]"}, "lowest_mixture_of_other_formulas": [{"formula": "ZrAl2", "space_group": "P6_3/mmc", "share_of_atoms": 0.675, "formation_energy_eV_per_atom": -0.607, "structure_is_from": "the Materials Project"}, {"formula": "Zr6Al7", "space_group": "R-3m", "share_of_atoms": 0.325, "formation_energy_eV_per_atom": -0.558, "structure_is_by_analogy": true}], "energy_above_that_mixture_meV_per_atom": 76}, "notes_on_the_results": {"notes": ["Another structure of this formula, one built by analogy with a form of Zr₃Ga₅, in space group Cmcm, lies 45 meV per atom below the crystal. That structure has a formation energy of −0.560 eV per atom and 18.3 Å³ per atom, and is listed with 16 atoms in its primitive cell. On its own mesh of k-points, that structure's gap is zero in r²SCAN.", "The relaxed crystal is itself among the listed phases, one built by analogy with a form of Ti₃Al₅.", "No lower state came from starting with parallel or opposed spins. The first, coarse run had moments, which died in the relaxation."]}, "run_times": {"relaxation_and_ground_state": ["The learned potential PET-MAD, first guess at the structure, which DFT may not use (8 atoms): 13 s on 4 vCPUs (AMD EPYC).", "r²SCAN single point, 8 runs (8 atoms): from 11 s (216 k-points, light settings) to 25 s (216 k-points, spin-polarised, light settings) on 4 vCPUs (Intel Xeon), summing to 2.3 min.", "r²SCAN single point, 5 runs (16 atoms, spin-polarised, light settings): from 9 s (108 k-points) to 15 s (140 k-points) on 16 vCPUs (Intel Xeon), summing to 55 s.", "r²SCAN relaxation, 3 runs (8 atoms, 5 steps): from 7 s (252 k-points, spin-polarised) to 12 s (600 k-points) on 16 vCPUs, summing to 28 s.", "r²SCAN single point with band energies (8 atoms, 294 k-points, bands at 282 k-points): 11 s on 16 vCPUs (Intel Xeon).", "Together these used 35 vCPU-minutes."]}}